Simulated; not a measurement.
{"formula": "Ba6TeS4", "space_group": "Cmcm", "property": "magnetic ground state among collinear orders", "method": {"name": "r²SCAN+rVV10", "program": "dft", "known_error": "On metals with no moment on V to Ni or in an f shell in our tests, it told rightly whether a magnet has a net moment or is an antiferromagnet in 4 of 7, gave moments to 7 of 18 that have no magnetic order, and made weak magnets' moments several times too large. Its competing phases and elements may have used any of our builds. Put on one zero, their energies agreed within 0.13 meV per atom in nine of ten, but about one magnetic run in fifty ended in another state."}, "notes": ["The moments are spins alone, and a site's is that within a sphere whose radius is about 0.4 of its atom's shortest bond.", "A label such as Ba4 counts that element's sites, in the structure's order.", "The values leave out spin–orbit coupling."], "caution": "Some of these results are doubtful; see the notes after them.", "structure": {"cell": {"a": 4.577, "b": 14.937, "c": 23.106}, "sites": [["Ba", "4a", 0, 0, 0], ["Ba", "4c", 0, 0.1643, 0.25], ["Ba", "8f", 0, 0.2732, 0.5809], ["Ba", "8f", 0, 0.4605, 0.1589], ["Te", "4c", 0, 0.8423, 0.25], ["S", "8f", 0, 0.093, 0.1236], ["S", "8f", 0, 0.3624, 0.0416]], "relaxed_in": "r²SCAN+rVV10", "starting_structure": "a calculated one from the Alexandria database"}, "values": {"magnetic_order": "antiferromagnetic", "kind_of_order_is_decided_in_this_method": true, "net_moment_μB_per_formula_unit": 0.0, "site_moments_μB": {"Ba4": [0.04, -0.04]}, "list_of_orders": [{"order": "the ground state's order (spins opposed in all of the Ba4–Ba4 pairs at 4.58 Å and none at 7.44 Å)", "energy_meV_per_magnetic_atom": -7.5}, {"order": "spins opposed in all of the Ba4–Ba4 pairs at 4.58 Å and half at 7.44 Å", "energy_meV_per_magnetic_atom": -7.5}, {"order": "spins opposed in all of the Ba4–Ba4 pairs at 4.58 Å and all at 7.44 Å", "energy_meV_per_magnetic_atom": -6.4}, {"order": "an opposed order", "energy_meV_per_magnetic_atom": -3.3}, {"order": "parallel spins", "energy_meV_per_magnetic_atom": 0}]}, "ground_state": {"method": "r²SCAN+rVV10", "program": "dft", "energy_above_hull_meV_per_atom": 38}, "notes_on_the_results": {"notes": ["By their coarse meshes of k-points, the list's energies can be several meV off.", "Spins are parallel out to 4.21 Å, and opposed in all of the Ba4–Ba4 pairs at 4.58 Å and in all at 6.22 Å. Each spin is spread over several atoms or lies between them. The spin density's absolute value adds up to 0.86 μB per formula unit, and the moments within atomic spheres, without their signs, to 0.09. The state that counts as parallel spins has a net moment of 0.98 μB per formula unit. DFT often gives a metal weak moments that the real one lacks, so this one's may not be real.", "This is the lowest state found from 14 collinear starts. The list's distances and energies, per magnetic atom, are from rougher runs with fewer k-points, on the structure relaxed from parallel spins. With the two compared states relaxed and with the full k-points, this state lies 8.1 meV per magnetic atom below parallel spins. Most of the moment lies outside the spheres of the atoms that count as magnetic, so these energies aren't couplings between those atoms' spins. The list leaves out the starts that lost their opposed spins, or that were compared only on other k-points. The atoms that count as magnetic here are 1/3 of the Ba.", "Another opposed order of its spins, which wasn't relaxed, may lie as low, and would have somewhat different moments and bands."]}}